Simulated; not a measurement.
{"formula": "Y6NpO12", "space_group": "R-3", "property": "band gap", "method": {"name": "HSE06, without phonons or spin–orbit coupling", "program": "dft", "known_error": "We have no test on such magnets, and in our tests on four magnetic dioxides of actinides HSE06 missed the measured gap by 0.3 eV on average."}, "notes": ["The least direct gap is taken within one spin.", "HSE06's band edges were sought on its k-mesh, at points where the ground state's bands lie at or near their edges, and where its own levels pointed to a narrower gap. So a place that symmetry doesn't fix is usually taken from those bands, and is only rough.", "Spin–orbit coupling, which is left out, splits a partly filled f shell, and may change this gap markedly.", "Coordinates of k are in the reciprocal axes of the conventional cell.", "The remaining notes are on the crystal's structure and ground state.", "A partly filled 5f shell has several states in r²SCAN, and a calculation can end in one that is up to 0.1 eV per atom above the lowest, with another gap and another ranking of the magnetic orders.", "The ground state's moments on neptunium are the spins alone, without the orbital moments that spin–orbit coupling brings. The real moments on neptunium, and their order, may be quite different, or they may vanish.", "r²SCAN puts the filled 5f levels of neptunium too high and the empty ones too low, so the real gap may be much wider than r²SCAN's, as it was by 1.5 to 2 eV in our tests of three dioxides.", "r²SCAN can choose the wrong magnetic order, or give one to a crystal that really has none."], "caution": "The crystal's structure or ground state is in some doubt; see the notes after the results.", "values": {"band_gap_eV": 3.91, "gap_type": "indirect, but nearly direct", "valence_top_at": "near k = (0, 0.33, 0.67)", "conduction_bottom_at": "zone-boundary point k = (0.5, 0, 0.5)", "least_direct_gap_eV": 3.92, "least_direct_gap_at": "near k = (0, 0.33, 0.67)", "band_gap_with_spin_orbit_eV": null}, "structure": {"cell": {"a": 9.913, "c": 9.384}, "sites": [["Y", "18f", 0.0384, 0.2517, 0.6418], ["Np", "3a", 0, 0, 0], ["O", "18f", 0.0304, 0.2213, 0.3985], ["O", "18f", 0.0372, 0.1949, 0.887]], "relaxed_in": "r²SCAN", "starting_structure": "a calculated one from the Alexandria database"}, "ground_state": {"method": "r²SCAN", "program": "dft", "energy_above_hull_meV_per_atom": 0, "band_gap_eV": 2.24, "band_gap_with_spin_orbit_eV": 1.88, "magnetic_order": "ferromagnetic", "kind_of_order_is_decided_in_this_method": false}, "notes_on_the_results": {"notes": ["Both edges belong to the majority spin.", "HSE06 with spin–orbit coupling isn't set up here for magnets. The change that the coupling makes in r²SCAN would leave a gap of 3.55 eV, but what it does to this partly filled shell there needn't hold in HSE06.", "The remaining notes are on the crystal's structure and ground state.", "The magnetic order is undecided, since the lowest states are too close to rank with confidence."]}, "run_times": {"this_property": ["HSE06 single point with band energies, 3 runs (19 atoms, 54 k-points, spin-polarised): from 3.2 min (bands at 3 k-points) to 3.5 min (bands at 1 k-point) on 16 vCPUs, summing to 9.9 min.", "PBEsol+U single point, 2 runs (19 atoms, 3×3×3 k-mesh, spin-polarised): 13 to 15 s each on 4 vCPUs (Intel Xeon).", "PBEsol+U search for the lowest filling of the orbitals (19 atoms, 3×3×3 k-mesh, spin-polarised, light settings): 5.0 min on 4 vCPUs (Intel Xeon).", "Together these used 3.0 vCPU-hours."]}}